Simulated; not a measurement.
{"material": "Ba on InP(001)", "family": "semiconductors under one contact", "design": {"semiconductor": "InP", "face": "(001)", "contact": "Ba"}, "name": "Ba on InP(001)", "semiconductor": "InP", "semiconductor_face": "(001)", "contact": "Ba", "contact_structure": "bcc", "contact_space_group": "Im-3m", "spin": "none, so any magnetic order is left out", "terminating_element": null, "segregated_element": null, "method": "Periodic cells of alternating semiconductor and contact, each with two interfaces and its own orientation of the contact, which takes the strain. The learned potential PET-MAD chose each cell's endings and arrangement. Our DFT code then relaxed all but the semiconductor's middle in r²SCAN (PAW, 480 eV). A barrier joins r²SCAN's Fermi level to the bulk's HSE06 band edges through the electrostatic potential in that middle, with spin–orbit coupling in the valence edge. It and the interface energy are means of the cell's two interfaces. The interface energy is against the bulk semiconductor and the strained contact, whose strain energy is the learned potential's, at the chemical potentials given, which are in the middle of any range that is left free, and against the pure element for any added atoms. That with no reservoir has each cell at the potentials that favour it least, of those that the two crystals allow. A relaxation has settled once its forces are under 0.12 eV/Å and the next step promises under 0.03 eV, or once they are under 0.35 eV/Å and two steps have gained under 0.03 eV.", "check_against_measurements": {"summary": "The calculated electron barriers were compared with 84 published values, for cleanly laid metals and a few silicides on 16 semiconductors, and their difference between two semiconductors under one contact was 0.42 eV off (root mean square), or 0.38 eV without two partly finished cases. Diamond, SiC, GaN and ZnO were then set aside, as their barriers had been 0.6 to 1.2 eV off in separate checks of changing the contact, and on the other eleven it was 0.30 eV off, against 0.58 eV for predicting none, with barriers that were 0.16 eV too low on average, and nearly 0.4 eV on ZnS, ZnTe and CdTe. The difference between two contacts on one III–V crystal was worse than predicting none, and so was that between two nitrides or other such compounds on Si or Ge. On Ge, counting a later comparison, six of the seven contacts that were calculated under 0.35 eV measure 0.49 to 0.60. The ordered alloys, InAs, GaSb, AlSb, AlP, BP, BAs, BeTe, CdSe, the polar faces of CdS, compound contacts on any of these but Si and Ge, hole barriers, interface energies and the effect of changing the face are unchecked.", "properties": {"electron barrier": {"bar": "missed, with an error in a change of 0.42 eV, against a bar of 0.40 and 1.50 for predicting no change, once two partly finished cases are counted", "least_change_taken_as_resolved": "0.45 eV"}}, "failed": {"a barrier's change between two contacts on one III–V crystal": "an error in a change of 0.22 eV, against a bar of 0.40 and 0.17 for predicting no change", "a barrier's change between two nitrides or other such compounds on Si or Ge": "an error in a change of 0.36 eV, against a bar of 0.40 and 0.26 for predicting no change"}}, "notes": ["every interface is clean and at 0 K; the search lets the outer 3 to 4 Å of each crystal mix, which for a reactive metal can take up most or all of the contact, as that may be only 11 Å thick", "the search is short and can miss the lowest arrangement, and the barriers have no image lowering or band bending", "the k-mesh is shifted to leave out the zone's centre, so states at a band's very edge aren't sampled; a negative barrier means that the Fermi level lies in the band, and its size is rough", "VASP supplied the band edges' small steps from the k-mesh to the true extrema, and the spin–orbit shift"], "caution": "Some of these results are doubtful; see the notes after them.", "electron_barrier_eV": 0.45, "hole_barrier_eV": 0.89, "hse06_band_gap_eV": 1.34, "interface_energy_J_per_m2": -1.86, "interface_energy_with_no_reservoir_J_per_m2": -1.69, "values_are": "means over the cells", "cells_without_a_result": 0, "barrier_standard_error_eV": 0.14, "barrier_standard_error_is": "from the 0.14 eV by which such a contact's cells usually scatter", "chemical_potentials_against_the_elements_eV": {"In": -0.38, "P": -0.38, "Ba": 0.0}, "cells": [{"contact_face": "(110)", "contact_strains_percent": [0.9, -4.9], "area_angstrom2": 104.6, "formula": "Ba30In48P54", "electron_barrier_eV": 0.45, "hole_barrier_eV": 0.89, "interface_energy_J_per_m2": -1.86, "rough_electron_barriers_at_the_semiconductors_upper_and_lower_faces_from_the_field_in_its_middle_eV": [0.37, 0.53], "k_mesh": [4, 2, 1], "largest_force_eV_per_angstrom": 0.105, "relaxation_settled": true, "thickest_mixed_layer_angstrom": 5.0, "contact_atoms": 30, "contact_atoms_over_3.6_angstrom_from_the_semiconductors": 5, "structure_from_the_learned_potential": {"lattice_angstrom": [[8.349, 0.0, 0.0], [0.0, 12.523, 0.0], [4.368, -1.057, 41.274]], "species": ["P", "P", "P", "P", "Ba", "Ba", "Ba", "Ba", "Ba", "Ba", "P", "P", "In", "In", "In", "In", "In", "In", "P", "P", "P", "P", "P", "P", "In", "In", "In", "In", "In", "In", "P", "P", "P", "P", "P", "P", "In", "In", "In", "In", "In", "In", "P", "P", "P", "P", "P", "P", "In", "In", "In", "In", "In", "In", "P", "P", "P", "P", "P", "P", "In", "In", "In", "In", "In", "In", "P", "P", "P", "P", "P", "P", "In", "In", "In", "In", "In", "In", "P", "P", "P", "P", "P", "P", "In", "In", "In", "In", "In", "In", "P", "P", "P", "P", "P", "P", "In", "In", "In", "Ba", "In", "In", "P", "P", "P", "Ba", "Ba", "Ba", "Ba", "Ba", "In", "P", "P", "P", "Ba", "Ba", "Ba", "Ba", "Ba", "Ba", "Ba", "Ba", "Ba", "Ba", "Ba", "Ba", "Ba", "Ba", "Ba", "Ba", "Ba", "Ba"], "cartesian_positions_angstrom": [[0.313, 1.662, -15.378], [4.14, 5.071, -15.491], [6.42, 9.787, -14.954], [2.23, 9.717, -14.992], [6.419, 0.078, -13.229], [1.999, 3.96, -13.269], [4.262, 8.401, -13.03], [2.061, 12.481, -13.12], [0.083, 8.647, -12.817], [6.192, 4.156, -13.007], [4.178, 2.02, -11.877], [8.336, 2.033, -11.693], [5.979, 10.406, -10.476], [2.014, 6.308, -10.608], [6.43, 6.428, -10.508], [2.489, 10.331, -10.415], [2.095, 2.059, -10.147], [6.251, 2.042, -10.129], [6.253, 4.294, -8.931], [2.101, 4.277, -8.915], [2.12, 12.402, -8.852], [6.261, 8.388, -8.855], [6.228, 12.414, -8.819], [2.083, 8.289, -8.888], [4.165, 12.511, -7.322], [4.178, 4.222, -7.41], [4.164, 8.319, -7.38], [0.007, 12.489, -7.39], [-0.001, 4.198, -7.418], [0.008, 8.354, -7.38], [4.176, 2.119, -5.924], [4.176, 6.256, -5.886], [4.173, 10.408, -5.891], [0.002, 2.09, -5.943], [-0.0, 6.26, -5.908], [0.003, 10.429, -5.894], [6.262, 10.436, -4.428], [6.262, 2.087, -4.428], [6.262, 6.262, -4.428], [2.087, 10.436, -4.428], [2.087, 2.087, -4.428], [2.087, 6.262, -4.428], [6.262, 0.0, -2.952], [6.262, 4.174, -2.952], [6.262, 8.349, -2.952], [2.087, 0.0, -2.952], [2.087, 4.174, -2.952], [2.087, 8.349, -2.952], [0.0, 8.349, -1.476], [0.0, 12.524, -1.476], [0.0, 4.174, -1.476], [4.174, 8.349, -1.476], [4.174, 12.524, -1.476], [4.174, 4.174, -1.476], [0.0, 10.436, 0.0], [0.0, 2.087, 0.0], [0.0, 6.262, 0.0], [4.174, 10.436, 0.0], [4.174, 2.087, 0.0], [4.174, 6.262, 0.0], [2.087, 6.262, 1.476], [2.087, 10.436, 1.476], [2.087, 2.087, 1.476], [6.262, 6.262, 1.476], [6.262, 10.436, 1.476], [6.262, 2.087, 1.476], [2.087, 8.349, 2.952], [2.087, 0.0, 2.952], [2.087, 4.174, 2.952], [6.262, 8.349, 2.952], [6.262, 0.0, 2.952], [6.262, 4.174, 2.952], [4.174, 4.174, 4.428], [4.174, 8.349, 4.428], [4.174, 12.524, 4.428], [0.0, 4.174, 4.428], [0.0, 8.349, 4.428], [0.0, 0.0, 4.428], [4.129, 6.257, 5.886], [4.162, 10.443, 5.886], [4.177, 2.088, 5.886], [-0.002, 6.251, 5.945], [0.014, 10.436, 5.913], [0.059, 2.085, 5.903], [6.307, 2.14, 7.3], [6.201, 6.274, 7.356], [6.249, 10.446, 7.337], [2.121, 2.152, 7.41], [2.101, 6.122, 7.45], [2.104, 10.495, 7.4], [2.17, 8.324, 8.765], [6.098, 12.521, 8.763], [5.911, 4.223, 8.819], [6.13, 8.395, 8.888], [2.13, 12.567, 8.99], [2.15, 4.083, 9.089], [8.092, 4.23, 9.992], [8.188, 0.208, 10.114], [8.364, 8.34, 10.081], [4.535, 1.898, 10.406], [4.042, 8.242, 10.526], [3.03, 11.107, 11.127], [0.398, 10.542, 11.564], [0.256, 6.265, 11.622], [7.688, 2.277, 11.802], [2.04, 3.985, 12.429], [5.829, 6.204, 12.883], [5.975, 10.19, 12.847], [1.753, 8.329, 13.259], [0.602, 0.212, 13.673], [3.726, -0.09, 14.54], [6.334, 12.166, 15.5], [3.627, 4.914, 14.982], [7.128, 8.03, 15.219], [8.631, 10.335, 16.759], [4.681, 9.801, 16.699], [2.51, 2.477, 16.806], [1.131, 6.208, 16.515], [6.076, 2.624, 14.596], [5.553, 5.986, 17.143], [1.993, 12.33, 20.582], [6.361, 13.339, 18.505], [4.328, 4.124, 20.823], [2.793, 8.048, 20.446], [8.536, 4.248, 20.508], [7.004, 8.59, 20.621], [2.545, 2.136, 24.318], [6.84, 1.786, 24.011], [6.232, 6.047, 24.618], [4.492, 10.235, 24.521], [1.905, 6.258, 24.457], [8.69, 10.009, 24.48]]}, "structure_relaxed_in_r2scan": {"lattice_angstrom": [[8.349, 0.0, 0.0], [0.0, 12.523, 0.0], [4.217, -1.026, 41.317]], "species": ["P", "P", "P", "P", "Ba", "Ba", "Ba", "Ba", "Ba", "Ba", "P", "P", "In", "In", "In", "In", "In", "In", "P", "P", "P", "P", "P", "P", "In", "In", "In", "In", "In", "In", "P", "P", "P", "P", "P", "P", "In", "In", "In", "In", "In", "In", "P", "P", "P", "P", "P", "P", "In", "In", "In", "In", "In", "In", "P", "P", "P", "P", "P", "P", "In", "In", "In", "In", "In", "In", "P", "P", "P", "P", "P", "P", "In", "In", "In", "In", "In", "In", "P", "P", "P", "P", "P", "P", "In", "In", "In", "In", "In", "In", "P", "P", "P", "P", "P", "P", "In", "In", "In", "Ba", "In", "In", "P", "P", "P", "Ba", "Ba", "Ba", "Ba", "Ba", "In", "P", "P", "P", "Ba", "Ba", "Ba", "Ba", "Ba", "Ba", "Ba", "Ba", "Ba", "Ba", "Ba", "Ba", "Ba", "Ba", "Ba", "Ba", "Ba", "Ba"], "cartesian_positions_angstrom": [[0.462, 1.467, -15.468], [4.289, 4.865, -15.612], [6.372, 9.79, -14.861], [2.17, 9.593, -14.926], [6.424, 0.111, -13.255], [2.022, 3.886, -13.375], [4.252, 8.478, -12.822], [2.065, 12.432, -13.063], [0.076, 8.696, -12.588], [6.145, 4.219, -12.929], [4.169, 2.027, -11.861], [8.328, 2.07, -11.722], [5.893, 10.502, -10.444], [1.765, 6.237, -10.572], [6.749, 6.407, -10.396], [2.636, 10.374, -10.332], [2.085, 2.094, -10.159], [6.254, 2.055, -10.131], [6.249, 4.293, -8.915], [2.091, 4.271, -8.884], [2.094, 12.442, -8.849], [6.266, 8.428, -8.887], [6.226, 12.46, -8.785], [2.063, 8.276, -8.935], [4.145, 12.525, -7.321], [4.176, 4.229, -7.412], [4.157, 8.308, -7.431], [0.003, 12.499, -7.383], [-0.007, 4.186, -7.408], [0.009, 8.377, -7.4], [4.172, 2.129, -5.911], [4.175, 6.27, -5.892], [4.166, 10.398, -5.907], [-0.0, 2.089, -5.922], [-0.004, 6.274, -5.916], [0.004, 10.436, -5.888], [6.262, 10.436, -4.428], [6.262, 2.087, -4.428], [6.262, 6.262, -4.428], [2.087, 10.436, -4.428], [2.087, 2.087, -4.428], [2.087, 6.262, -4.428], [6.262, 0.0, -2.952], [6.262, 4.174, -2.952], [6.262, 8.349, -2.952], [2.087, 0.0, -2.952], [2.087, 4.174, -2.952], [2.087, 8.349, -2.952], [0.0, 8.349, -1.476], [0.0, 12.524, -1.476], [0.0, 4.174, -1.476], [4.174, 8.349, -1.476], [4.174, 12.524, -1.476], [4.174, 4.174, -1.476], [0.0, 10.436, 0.0], [0.0, 2.087, 0.0], [0.0, 6.262, 0.0], [4.174, 10.436, 0.0], [4.174, 2.087, 0.0], [4.174, 6.262, 0.0], [2.087, 6.262, 1.476], [2.087, 10.436, 1.476], [2.087, 2.087, 1.476], [6.262, 6.262, 1.476], [6.262, 10.436, 1.476], [6.262, 2.087, 1.476], [2.087, 8.349, 2.952], [2.087, 0.0, 2.952], [2.087, 4.174, 2.952], [6.262, 8.349, 2.952], [6.262, 0.0, 2.952], [6.262, 4.174, 2.952], [4.174, 4.174, 4.428], [4.174, 8.349, 4.428], [4.174, 12.524, 4.428], [0.0, 4.174, 4.428], [0.0, 8.349, 4.428], [0.0, 0.0, 4.428], [4.128, 6.261, 5.89], [4.163, 10.447, 5.892], [4.179, 2.088, 5.892], [-0.004, 6.253, 5.95], [0.02, 10.442, 5.913], [0.061, 2.089, 5.908], [6.309, 2.138, 7.311], [6.2, 6.288, 7.367], [6.256, 10.445, 7.34], [2.125, 2.142, 7.422], [2.099, 6.129, 7.455], [2.103, 10.509, 7.407], [2.17, 8.334, 8.761], [6.113, 12.516, 8.784], [5.895, 4.232, 8.831], [6.139, 8.406, 8.9], [2.177, 12.571, 9.001], [2.171, 4.091, 9.076], [8.097, 4.245, 9.956], [8.224, 0.21, 10.118], [8.378, 8.372, 10.094], [4.563, 1.89, 10.424], [4.047, 8.362, 10.523], [3.055, 11.169, 11.241], [0.445, 10.563, 11.612], [0.248, 6.279, 11.603], [7.705, 2.286, 11.79], [2.02, 3.997, 12.382], [5.816, 6.143, 12.797], [6.006, 10.187, 12.83], [1.74, 8.28, 13.296], [0.628, 0.257, 13.706], [3.75, -0.12, 14.557], [6.321, 12.146, 15.455], [3.632, 4.884, 14.925], [7.162, 7.951, 15.231], [8.674, 10.328, 16.678], [4.739, 9.711, 16.71], [2.456, 2.506, 16.808], [1.184, 6.182, 16.562], [6.02, 2.601, 14.578], [5.607, 5.876, 17.121], [2.243, 12.283, 20.614], [6.413, 13.281, 18.525], [4.297, 4.181, 20.712], [2.621, 8.03, 20.515], [8.508, 4.276, 20.683], [6.799, 8.751, 20.603], [2.548, 2.121, 24.373], [6.743, 1.642, 23.94], [6.405, 5.974, 24.665], [4.345, 10.093, 24.61], [2.098, 6.162, 24.735], [8.495, 9.852, 24.592]]}}], "notes_on_the_results": {"notes": ["in cell 1 the two interfaces together are rich in the semiconductor's anions, as the search could choose among a face's endings and add atoms; a real contact with fewer to draw on could have another barrier", "in its cell the two crystals have mixed, so the interface isn't abrupt: the barrier there is that of the mixed layer found, and not of the contact's own crystal and face, and the interface energy includes the heat of that reaction, as far as this thin cell and short search let it go", "the search could add or remove atoms at the chemical potentials given, as if from a reservoir, and the interface energy includes what that gained; had the two crystals been their only source, with pure elements left over, the same cells would give −1.69 J/m², or less if those elements reacted in turn"]}, "run_times": ["structure search with the learned potential PET-MAD (132 atoms): 694 s on 16 vCPUs (AMD EPYC).", "r²SCAN relaxation in our DFT code (132 atoms): 233 s on 16 vCPUs (AMD EPYC).", "r²SCAN single point in our DFT code (132 atoms): 492 s on 16 vCPUs (AMD EPYC)."]}